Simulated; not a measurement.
{"series": "Core levels after a step on hydroxylated monoclinic ZrO₂(-111), with 4.5 bridging OH per nm²: first a precursor of Zr binds at O–H and loses NMe₂ as HNMe₂; and in this step O₃ enters a C–H bond of the grafted group's NMe₂", "what_changes": "the rest of the precursor", "about": "These values are gathered from the members' own records, and the series may have further members that aren't given here. A pair of members is compared in the methods that have both. The methods disagree on it if two put it in opposite orders, each by more than any stated margin, and it's otherwise too close to tell if one is within that margin. Signs are counted likewise. A percentage is null where the mean size is within the margin. Agreement between methods doesn't show that they're right.", "quantities": [{"quantity": "Zr 3d5/2 binding energy from the clean face's vacuum level, in eV", "methods_and_checks": ["Plane-wave PAW DFT in VASP 6.6.1, as the difference of total energies with and without a core hole, corrected on a surface for the hole's periodic images. Each functional takes the same structure, which r²SCAN+rVV10 in our DFT code relaxed, mostly from a learned potential's proposal. Each element's binding energies are tied to one measured line, so the functionals' agreement on their size shows little, and it's their changes between members that test them. The runs have a frozen core, and on our test molecules r²SCAN's 2p shifts of Al, Si, P and S were on average 6 to 7% larger than all-electron PySCF's, by up to 0.6 eV, and some metals' were off by as large a share or more. A small shift whose initial- and final-state parts nearly cancel can be off by a larger one. A member with unlike atoms of an element gives the sort that its note names. Unless the quantity names an element, that atom can be of another element from one member to the next, as the one that binds comes first. Outside metals each face has its own zero, its vacuum level, so a change of binding energy between faces includes that of their potentials, and spectra wouldn't show it as it stands. Members can differ in their site and coverage, and their own records have the known errors."], "members": [{"member": "Zr(NMe₂)₄", "note": "3d5/2 of Zr in C6H18N3O3Zr, bonded to 3 N, and to 2 O of the surface; its sort is unchecked against measurements", "r²SCAN": 185.41, "HSE06": 185.41, "PBEsol": 185.12}, {"member": "ZrCp(NMe₂)₃", "note": "3d5/2 of Zr in C9H17N2O3Zr, bonded to 2 N and 5 C, and to 2 O of the surface; its own record has a doubt; its sort is unchecked against measurements", "r²SCAN": 185.76, "HSE06": 185.71, "PBEsol": 185.5}], "agreement": {"margin": 0.1, "all methods": {"on_each_member's_sign": {"agree": 2, "disagree": 0}, "on_each_pair's_order": {"agree": 1, "disagree": 0}}, "HSE06 against r²SCAN": {"on_each_member's_sign": {"agree": 2, "disagree": 0}, "on_each_pair's_order": {"agree": 1, "disagree": 0}, "mean_difference": -0.025, "mean_absolute_difference_as_percent_of_the_mean_size": 0.0, "mean_absolute_difference_in_changes_between_members_as_percent_of_their_mean_size": 14.3}, "PBEsol against r²SCAN": {"on_each_member's_sign": {"agree": 2, "disagree": 0}, "on_each_pair's_order": {"agree": 1, "disagree": 0}, "mean_difference": -0.275, "mean_absolute_difference_as_percent_of_the_mean_size": 0.1, "mean_absolute_difference_in_changes_between_members_as_percent_of_their_mean_size": 8.6}}}, {"quantity": "N 1s binding energy from the clean face's vacuum level, in eV", "methods_and_checks": ["Plane-wave PAW DFT in VASP 6.6.1, as the difference of total energies with and without a core hole, corrected on a surface for the hole's periodic images. Each functional takes the same structure, which r²SCAN+rVV10 in our DFT code relaxed, mostly from a learned potential's proposal. Each element's binding energies are tied to one measured line, so the functionals' agreement on their size shows little, and it's their changes between members that test them. The runs have a frozen core, and on our test molecules r²SCAN's 2p shifts of Al, Si, P and S were on average 6 to 7% larger than all-electron PySCF's, by up to 0.6 eV, and some metals' were off by as large a share or more. A small shift whose initial- and final-state parts nearly cancel can be off by a larger one. A member with unlike atoms of an element gives the sort that its note names. Unless the quantity names an element, that atom can be of another element from one member to the next, as the one that binds comes first. Outside metals each face has its own zero, its vacuum level, so a change of binding energy between faces includes that of their potentials, and spectra wouldn't show it as it stands. Members can differ in their site and coverage, and their own records have the known errors."], "members": [{"member": "Zr(NMe₂)₄", "note": "1s of N in C6H18N3O3Zr, bonded to 2 C and Zr, and to Zr of the surface; its sort is unchecked against measurements", "r²SCAN": 402.78, "HSE06": 402.88, "PBEsol": 402.94}, {"member": "ZrCp(NMe₂)₃", "note": "1s of N in C9H17N2O3Zr, bonded to 2 C and Zr, and to Zr of the surface; its own record has a doubt; its sort is unchecked against measurements", "r²SCAN": 402.72, "HSE06": 402.81, "PBEsol": 402.89}], "agreement": {"margin": 0.1, "all methods": {"on_each_member's_sign": {"agree": 2, "disagree": 0}, "on_each_pair's_order": {"agree": 0, "disagree": 0, "too_close_to_tell": 1}}, "HSE06 against r²SCAN": {"on_each_member's_sign": {"agree": 2, "disagree": 0}, "on_each_pair's_order": {"agree": 0, "disagree": 0, "too_close_to_tell": 1}, "mean_difference": 0.095, "mean_absolute_difference_as_percent_of_the_mean_size": 0.0, "mean_absolute_difference_in_changes_between_members_as_percent_of_their_mean_size": null}, "PBEsol against r²SCAN": {"on_each_member's_sign": {"agree": 2, "disagree": 0}, "on_each_pair's_order": {"agree": 0, "disagree": 0, "too_close_to_tell": 1}, "mean_difference": 0.165, "mean_absolute_difference_as_percent_of_the_mean_size": 0.0, "mean_absolute_difference_in_changes_between_members_as_percent_of_their_mean_size": null}}}, {"quantity": "O 1s binding energy from the clean face's vacuum level, in eV", "methods_and_checks": ["Plane-wave PAW DFT in VASP 6.6.1, as the difference of total energies with and without a core hole, corrected on a surface for the hole's periodic images. Each functional takes the same structure, which r²SCAN+rVV10 in our DFT code relaxed, mostly from a learned potential's proposal. Each element's binding energies are tied to one measured line, so the functionals' agreement on their size shows little, and it's their changes between members that test them. The runs have a frozen core, and on our test molecules r²SCAN's 2p shifts of Al, Si, P and S were on average 6 to 7% larger than all-electron PySCF's, by up to 0.6 eV, and some metals' were off by as large a share or more. A small shift whose initial- and final-state parts nearly cancel can be off by a larger one. A member with unlike atoms of an element gives the sort that its note names. Unless the quantity names an element, that atom can be of another element from one member to the next, as the one that binds comes first. Outside metals each face has its own zero, its vacuum level, so a change of binding energy between faces includes that of their potentials, and spectra wouldn't show it as it stands. Members can differ in their site and coverage, and their own records have the known errors."], "members": [{"member": "Zr(NMe₂)₄", "note": "1s of O in C6H18N3O3Zr, bonded to H and O; its own record has a doubt; its sort is unchecked against measurements. Its energy was slow to settle, probably as electrons drifted into a level that the hole pulls down, so every functional's value may include some or all of that transfer.", "r²SCAN": 538.69, "HSE06": 538.96, "PBEsol": 538.71}, {"member": "ZrCp(NMe₂)₃", "note": "1s of O in C9H17N2O3Zr, bonded to C and O, and to Zr of the surface; its own record has a doubt; its sort is unchecked against measurements. Its energy was slow to settle, probably as electrons drifted into a level that the hole pulls down, so every functional's value may include some or all of that transfer.", "r²SCAN": 537.9, "HSE06": 538.1, "PBEsol": 537.92}], "agreement": {"margin": 0.1, "all methods": {"on_each_member's_sign": {"agree": 2, "disagree": 0}, "on_each_pair's_order": {"agree": 1, "disagree": 0}}, "HSE06 against r²SCAN": {"on_each_member's_sign": {"agree": 2, "disagree": 0}, "on_each_pair's_order": {"agree": 1, "disagree": 0}, "mean_difference": 0.235, "mean_absolute_difference_as_percent_of_the_mean_size": 0.0, "mean_absolute_difference_in_changes_between_members_as_percent_of_their_mean_size": 8.9}, "PBEsol against r²SCAN": {"on_each_member's_sign": {"agree": 2, "disagree": 0}, "on_each_pair's_order": {"agree": 1, "disagree": 0}, "mean_difference": 0.02, "mean_absolute_difference_as_percent_of_the_mean_size": 0.0, "mean_absolute_difference_in_changes_between_members_as_percent_of_their_mean_size": 0.0}}}, {"quantity": "C 1s binding energy from the clean face's vacuum level, in eV", "methods_and_checks": ["Plane-wave PAW DFT in VASP 6.6.1, as the difference of total energies with and without a core hole, corrected on a surface for the hole's periodic images. Each functional takes the same structure, which r²SCAN+rVV10 in our DFT code relaxed, mostly from a learned potential's proposal. Each element's binding energies are tied to one measured line, so the functionals' agreement on their size shows little, and it's their changes between members that test them. The runs have a frozen core, and on our test molecules r²SCAN's 2p shifts of Al, Si, P and S were on average 6 to 7% larger than all-electron PySCF's, by up to 0.6 eV, and some metals' were off by as large a share or more. A small shift whose initial- and final-state parts nearly cancel can be off by a larger one. A member with unlike atoms of an element gives the sort that its note names. Unless the quantity names an element, that atom can be of another element from one member to the next, as the one that binds comes first. Outside metals each face has its own zero, its vacuum level, so a change of binding energy between faces includes that of their potentials, and spectra wouldn't show it as it stands. Members can differ in their site and coverage, and their own records have the known errors."], "members": [{"member": "Zr(NMe₂)₄", "note": "1s of C in C6H18N3O3Zr, bonded to 3 H and N; its sort is unchecked against measurements", "r²SCAN": 290.45, "HSE06": 290.49, "PBEsol": 290.44}, {"member": "ZrCp(NMe₂)₃", "note": "1s of C in C9H17N2O3Zr, bonded to 2 H, N and O; its own record has a doubt; its sort is unchecked against measurements", "r²SCAN": 291.49, "HSE06": 291.66, "PBEsol": 291.38}], "agreement": {"margin": 0.1, "all methods": {"on_each_member's_sign": {"agree": 2, "disagree": 0}, "on_each_pair's_order": {"agree": 1, "disagree": 0}}, "HSE06 against r²SCAN": {"on_each_member's_sign": {"agree": 2, "disagree": 0}, "on_each_pair's_order": {"agree": 1, "disagree": 0}, "mean_difference": 0.105, "mean_absolute_difference_as_percent_of_the_mean_size": 0.0, "mean_absolute_difference_in_changes_between_members_as_percent_of_their_mean_size": 12.5}, "PBEsol against r²SCAN": {"on_each_member's_sign": {"agree": 2, "disagree": 0}, "on_each_pair's_order": {"agree": 1, "disagree": 0}, "mean_difference": -0.06, "mean_absolute_difference_as_percent_of_the_mean_size": 0.0, "mean_absolute_difference_in_changes_between_members_as_percent_of_their_mean_size": 9.6}}}, {"quantity": "shift from the substrate's own line, of a surface atom that the species has changed, in eV", "methods_and_checks": ["Plane-wave PAW DFT in VASP 6.6.1, as the difference of total energies with and without a core hole, corrected on a surface for the hole's periodic images. Each functional takes the same structure, which r²SCAN+rVV10 in our DFT code relaxed, mostly from a learned potential's proposal. Each element's binding energies are tied to one measured line, so the functionals' agreement on their size shows little, and it's their changes between members that test them. The runs have a frozen core, and on our test molecules r²SCAN's 2p shifts of Al, Si, P and S were on average 6 to 7% larger than all-electron PySCF's, by up to 0.6 eV, and some metals' were off by as large a share or more. A small shift whose initial- and final-state parts nearly cancel can be off by a larger one. A member with unlike atoms of an element gives the sort that its note names. Unless the quantity names an element, that atom can be of another element from one member to the next, as the one that binds comes first. Outside metals each face has its own zero, its vacuum level, so a change of binding energy between faces includes that of their potentials, and spectra wouldn't show it as it stands. Members can differ in their site and coverage, and their own records have the known errors."], "members": [{"member": "Zr(NMe₂)₄", "note": "3d5/2 of surface Zr bonded to 6 O, and to N of the species; its sort is unchecked against measurements", "r²SCAN": -0.07, "HSE06": -0.04, "PBEsol": -0.08}, {"member": "ZrCp(NMe₂)₃", "note": "3d5/2 of surface Zr bonded to 6 O, and to O of the species; its own record has a doubt; its sort is unchecked against measurements", "r²SCAN": 0.14, "HSE06": 0.18, "PBEsol": 0.13}], "agreement": {"margin": 0.1, "all methods": {"on_each_member's_sign": {"agree": 1, "disagree": 0, "too_close_to_tell": 1}, "on_each_pair's_order": {"agree": 1, "disagree": 0}}, "HSE06 against r²SCAN": {"on_each_member's_sign": {"agree": 1, "disagree": 0, "too_close_to_tell": 1}, "on_each_pair's_order": {"agree": 1, "disagree": 0}, "mean_difference": 0.035, "mean_absolute_difference_as_percent_of_the_mean_size": 33.3, "mean_absolute_difference_in_changes_between_members_as_percent_of_their_mean_size": 4.8}, "PBEsol against r²SCAN": {"on_each_member's_sign": {"agree": 1, "disagree": 0, "too_close_to_tell": 1}, "on_each_pair's_order": {"agree": 1, "disagree": 0}, "mean_difference": -0.01, "mean_absolute_difference_as_percent_of_the_mean_size": 9.5, "mean_absolute_difference_in_changes_between_members_as_percent_of_their_mean_size": 0.0}}}]}